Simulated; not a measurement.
{"material": "amorphous SiO₂/largely crystalline HfO₂ with an oxide layer of 50% Ac and 50% Sn", "family": "dipole layers between amorphous silica and largely crystalline hafnia", "design": {"dopant": "Ac", "codopant": "Sn", "share": 50}, "added_cations_1e14_per_cm2": {"Ac": 3.63, "Sn": 3.63}, "method": "Learned potentials made this structure. NEP89 quenched the two films, and PET-MAD relaxed them, and then, with every mass set to 25 u, melted the middle of the stack at 5000 K, held it at 3200 K for 4.5 ps, cooled it to 1400 K in 9 ps and then to 100 K, and relaxed it. r²SCAN at 500 eV (PAW, Γ point, dipole correction) then relaxed it for up to 12 steps, towards 0.12 eV/Å. Atoms tagged 0 stayed where the potentials put them, and those tagged 2 moved as one body. The undoped stacks' and crystalline oxides' values were calculated beforehand in the DFT code, with the same PAW files. A threshold shift is the vacuum step of a blank, which is the same stack with a layer of HfO₂, less this stack's.", "check_against_measurements": "This method missed its check: for six elements, differences between mean shifts were 0.32 V off, where 0.25 was allowed and predicting no change gives 0.44. That supports a large change's direction, and not its size. The other quantities are unchecked. No measured shift was compared for Ac. No measured shift was compared for Sn.", "limits": "There is no silicon channel, gate metal or fixed charge, and the layer was put at the interface by hand. The potentials have no explicit long-range electrostatics. PET-MAD's energies favour large dipoles more than r²SCAN's do, so it probably exaggerates differences between layers. The slab's free faces can set its gap. The melt's height is fixed by an assumed volume for each oxide, which the added thickness mostly repeats.", "note": "This is one small glass. Its step scatters from glass to glass by 0.6 to 1.2 V, depending on the layer, so only the mean of many is a prediction. A state's shares are as the DFT code divides it among the atoms, and another division would give other shares.", "zero_of_the_shifts": "The blank only adds HfO₂ to HfO₂, which should shift nothing, yet its vacuum step lies 0.26 ± 0.05 V from that of the stack with no layer, for an unknown cause. So the zero of these shifts is unsure by about that much, and those from the blank were mostly more negative than the measured ones.", "threshold_shift_of_all_cells_V": {"mean": -0.503, "standard_error": 0.077, "cells": 111, "mean_from_the_stack_with_no_layer": -0.244}, "r2SCAN": {"vacuum_step_hafnia_less_silica_eV": -0.951, "slab_gap_eV": 0.973, "highest_filled_state_shares": {"Si": 0.0, "O": 0.94, "Hf": 0.01, "Sn": 0.01, "Ac": 0.03}, "lowest_empty_state_shares": {"Si": 0.03, "O": 0.55, "Hf": 0.0, "Sn": 0.41, "Ac": 0.01}, "threshold_shift_V": -0.833, "largest_force_left_eV_per_angstrom": 0.415, "dopants": {"Ac": {"effective_coordination_number": 5.83, "oxygen_bond_angstrom": 2.559, "share_of_its_oxygens_on_Si": 0.55, "share_of_its_oxygens_on_Hf": 0.32}, "Sn": {"effective_coordination_number": 4.47, "oxygen_bond_angstrom": 2.006, "share_of_its_oxygens_on_Si": 0.24, "share_of_its_oxygens_on_Hf": 0.53}}, "Si_O_Si_bridges": 41, "oxygens_on_one_Si": 14, "O_O_bonds": 0}, "structure_from_the_learned_potentials": {"cell_angstrom": [10.5, 10.5, 30.0], "elements": "Si Si Si O O Si O Si O O O O O Si O Si O Si O O O Si O O Si O O O O O Si Si Si O Si Si O Si O O O O Si O Si O O O O O Si Si O O O Si Si O O O Si O O Si O O O O O O O O O O Hf O Hf Hf Hf O O Hf O O O O O O Hf Hf O Hf Hf O O Hf Hf O O Hf Hf Hf O O O Hf O Hf O Hf Hf O O O O O Hf O O Hf O O O O O O O O O O Hf O O O O O Hf O O Hf O O O Hf Sn Sn O O Sn O O Ac Ac Sn O O O Ac O Ac O O O O O O", "tags": "0111111110000101010111011111001000110011111001111100000000010000100101112111222211211221122121221212212121112212111211221111212112112221212222211111111111111111111111", "positions_angstrom": [[6.223, 4.49, 6.776], [6.188, 4.19, 9.907], [8.562, 2.494, 10.761], [1.544, 8.502, 14.605], [10.342, 6.724, 16.211], [0.567, 5.635, 11.335], [0.707, 5.111, 9.765], [0.791, 3.234, 15.881], [0.895, 1.698, 16.393], [4.187, 0.811, 6.126], [7.568, 8.087, 6.228], [6.368, 3.982, 8.304], [7.666, 4.291, 6.029], [2.554, 4.121, 13.338], [9.73, 7.758, 7.709], [3.961, 8.401, 11.813], [4.166, 2.169, 8.32], [6.728, 9.218, 12.142], [9.373, 4.705, 7.963], [8.816, 1.943, 12.242], [3.868, 7.125, 12.772], [4.73, 6.142, 13.784], [4.89, 8.663, 6.581], [5.899, 5.292, 13.13], [8.77, 6.378, 16.28], [6.992, 7.814, 11.334], [6.036, 5.751, 10.107], [6.975, 10.347, 11.018], [3.679, 10.112, 8.42], [10.27, 10.38, 7.436], [7.457, 0.11, 9.517], [9.988, 9.17, 8.45], [6.169, 7.696, 7.037], [6.127, 0.39, 8.601], [6.028, 7.323, 10.116], [4.58, 2.312, 11.725], [9.416, 6.224, 5.679], [9.2, 7.764, 6.174], [9.943, 3.121, 10.278], [9.716, 5.543, 12.2], [2.592, 9.154, 11.392], [0.861, 7.255, 11.188], [1.138, 8.793, 10.735], [8.571, 9.499, 9.127], [10.389, 3.931, 8.976], [3.506, 5.111, 14.231], [8.195, 1.531, 9.531], [7.484, 3.716, 10.791], [1.772, 4.98, 12.216], [7.911, 7.743, 16.818], [9.216, 4.729, 6.333], [3.746, 9.859, 6.799], [6.428, 7.874, 8.66], [5.076, 3.48, 6.171], [2.205, 9.547, 6.259], [0.645, 10.102, 6.103], [0.906, 2.618, 6.434], [0.977, 9.071, 9.07], [0.717, 1.18, 5.631], [4.966, 3.463, 10.626], [3.995, 2.358, 6.7], [5.842, 6.102, 6.738], [2.51, 2.918, 6.308], [4.596, 0.791, 9.082], [4.306, 1.04, 10.661], [0.59, 2.769, 8.054], [10.373, 3.712, 5.757], [0.003, 9.637, 11.533], [10.183, 8.895, 5.408], [7.555, 9.38, 13.48], [5.106, 9.364, 12.52], [4.561, 7.927, 10.383], [9.704, 4.591, 22.77], [10.002, 8.192, 18.645], [1.109, 4.579, 19.109], [2.547, 5.983, 18.93], [0.955, 0.456, 23.063], [6.204, 8.364, 24.16], [2.7, 3.118, 24.162], [6.204, 9.838, 22.771], [4.574, 8.862, 16.905], [9.513, 1.782, 20.323], [6.203, 1.866, 22.577], [0.932, 0.598, 20.9], [2.762, 0.488, 18.977], [4.452, 1.821, 24.535], [0.954, 1.826, 24.535], [5.836, 0.7, 18.79], [6.284, 1.834, 20.378], [9.703, 3.12, 24.162], [2.705, 9.841, 22.776], [9.796, 7.127, 20.416], [6.2, 3.116, 24.162], [9.78, 5.462, 19.154], [0.954, 7.074, 24.536], [9.707, 8.369, 24.164], [5.816, 7.266, 16.973], [2.704, 1.868, 22.577], [9.683, 0.245, 18.973], [4.453, 0.454, 23.062], [4.451, 5.703, 23.055], [8.311, 9.272, 18.314], [6.207, 7.114, 22.573], [4.447, 5.942, 20.848], [7.949, 1.821, 24.533], [7.872, 4.589, 19.152], [1.179, 9.503, 17.062], [0.998, 9.726, 19.078], [7.954, 7.071, 24.529], [0.953, 5.708, 23.059], [6.376, 7.471, 20.455], [0.95, 4.268, 24.589], [8.821, 2.75, 18.398], [4.44, 1.121, 20.995], [7.113, 2.387, 15.35], [4.452, 4.262, 24.583], [2.577, 1.831, 20.44], [1.043, 5.858, 20.946], [9.71, 1.87, 22.578], [2.704, 8.367, 24.162], [8.373, 6.264, 14.701], [8.149, 8.428, 20.356], [2.729, 8.472, 18.793], [7.866, 0.651, 20.939], [7.952, 4.264, 24.584], [7.934, 5.934, 20.905], [9.706, 9.841, 22.775], [9.688, 3.342, 15.485], [0.707, 2.964, 20.175], [6.203, 4.588, 22.77], [2.729, 7.326, 20.476], [8.128, 0.082, 16.744], [4.455, 7.069, 24.529], [2.702, 7.118, 22.575], [9.714, 7.12, 22.576], [8.039, 3.174, 20.658], [7.952, 5.703, 23.058], [0.978, 8.394, 20.678], [2.7, 4.59, 22.773], [7.953, 0.453, 23.062], [4.456, 9.511, 24.587], [7.952, 9.513, 24.588], [0.956, 9.516, 24.592], [4.482, 4.944, 19.047], [0.353, 1.101, 12.434], [4.455, 9.741, 18.776], [10.439, 0.127, 14.197], [3.281, 2.9, 12.534], [1.575, 10.49, 15.396], [3.091, 3.51, 19.458], [3.423, 0.52, 15.028], [7.887, 4.193, 13.588], [2.184, 7.212, 16.502], [8.621, 1.991, 16.572], [1.218, 4.246, 17.089], [6.331, 6.123, 18.921], [1.554, 3.506, 14.462], [9.853, 8.106, 13.71], [4.559, 8.55, 20.515], [5.71, 0.479, 14.778], [5.25, 7.04, 15.034], [4.452, 5.825, 17.26], [5.952, 3.558, 19.25], [8.05, 5.179, 17.115], [6.339, 8.611, 18.642], [5.664, 1.909, 12.825]]}, "structure_after_r2SCAN": {"cell_angstrom": [10.5, 10.5, 30.0], "elements": "Si Si Si O O Si O Si O O O O O Si O Si O Si O O O Si O O Si O O O O O Si Si Si O Si Si O Si O O O O Si O Si O O O O O Si Si O O O Si Si O O O Si O O Si O O O O O O O O O O Hf O Hf Hf Hf O O Hf O O O O O O Hf Hf O Hf Hf O O Hf Hf O O Hf Hf Hf O O O Hf O Hf O Hf Hf O O O O O Hf O O Hf O O O O O O O O O O Hf O O O O O Hf O O Hf O O O Hf Sn Sn O O Sn O O Ac Ac Sn O O O Ac O Ac O O O O O O", "tags": "0111111110000101010111011111001000110011111001111100000000010000100101112111222211211221122121221212212121112212111211221111212112112221212222211111111111111111111111", "positions_angstrom": [[6.223, 4.49, 6.776], [6.13, 4.131, 9.904], [8.579, 2.528, 10.708], [1.16, 7.907, 14.361], [9.816, 6.097, 15.801], [0.384, 5.79, 11.154], [0.664, 5.211, 9.64], [0.523, 2.526, 15.551], [1.207, 1.168, 16.011], [4.187, 0.811, 6.126], [7.568, 8.087, 6.228], [6.368, 3.982, 8.304], [7.666, 4.291, 6.029], [2.118, 3.857, 13.041], [9.73, 7.758, 7.709], [3.858, 8.242, 11.744], [4.166, 2.169, 8.32], [6.63, 9.164, 12.08], [9.373, 4.705, 7.963], [8.827, 1.941, 12.22], [3.546, 6.923, 12.598], [4.232, 5.798, 13.581], [4.89, 8.663, 6.581], [5.25, 4.791, 12.928], [8.261, 5.716, 15.971], [6.964, 7.788, 11.269], [6.0, 5.688, 10.134], [6.945, 10.345, 11.022], [3.679, 10.112, 8.42], [10.27, 10.38, 7.436], [7.45, 0.101, 9.515], [9.988, 9.17, 8.45], [6.169, 7.696, 7.037], [6.127, 0.39, 8.601], [5.992, 7.256, 10.073], [4.419, 2.228, 11.662], [9.416, 6.224, 5.679], [9.2, 7.764, 6.174], [9.982, 3.154, 10.319], [9.473, 5.745, 11.857], [2.608, 9.167, 11.352], [0.708, 7.436, 11.149], [1.153, 8.949, 10.719], [8.571, 9.499, 9.127], [10.389, 3.931, 8.976], [2.924, 4.82, 14.105], [8.251, 1.498, 9.542], [7.408, 3.617, 10.814], [1.409, 4.892, 12.054], [7.455, 7.026, 16.655], [9.216, 4.729, 6.333], [3.746, 9.859, 6.799], [6.428, 7.874, 8.66], [5.076, 3.48, 6.171], [2.205, 9.547, 6.259], [0.645, 10.102, 6.103], [0.906, 2.618, 6.434], [0.977, 9.071, 9.07], [0.717, 1.18, 5.631], [4.908, 3.351, 10.566], [3.995, 2.358, 6.7], [5.842, 6.102, 6.738], [2.51, 2.918, 6.308], [4.596, 0.791, 9.082], [4.263, 0.934, 10.644], [0.59, 2.769, 8.054], [10.373, 3.712, 5.757], [0.194, 10.162, 11.362], [10.183, 8.895, 5.408], [7.416, 9.273, 13.444], [5.024, 9.149, 12.475], [4.501, 7.801, 10.329], [9.29, 3.857, 22.406], [9.618, 7.519, 18.333], [0.688, 3.885, 18.758], [2.117, 5.288, 18.575], [0.541, -0.278, 22.699], [5.79, 7.63, 23.796], [2.286, 2.384, 23.799], [5.79, 9.104, 22.407], [4.189, 8.436, 16.626], [9.113, 1.101, 20.014], [5.79, 1.132, 22.214], [0.531, -0.096, 20.538], [2.339, -0.16, 18.631], [4.038, 1.087, 24.172], [0.54, 1.092, 24.172], [5.424, 0.105, 18.406], [5.882, 1.169, 20.036], [9.29, 2.386, 23.799], [2.291, 9.107, 22.413], [9.399, 6.407, 20.076], [5.787, 2.382, 23.798], [9.366, 4.789, 18.762], [0.54, 6.34, 24.172], [9.293, 7.635, 23.8], [5.355, 6.738, 16.741], [2.29, 1.134, 22.213], [9.287, -0.409, 18.621], [4.04, -0.28, 22.698], [4.037, 4.969, 22.692], [7.923, 8.584, 18.104], [5.793, 6.38, 22.21], [4.047, 5.229, 20.466], [7.536, 1.087, 24.17], [7.453, 3.914, 18.814], [0.739, 8.907, 16.789], [0.6, 9.048, 18.807], [7.541, 6.337, 24.165], [0.539, 4.974, 22.696], [5.948, 6.755, 20.137], [0.536, 3.534, 24.225], [8.527, 2.106, 18.108], [4.03, 0.367, 20.607], [6.597, 1.762, 15.448], [4.038, 3.528, 24.22], [2.165, 1.171, 20.098], [0.626, 5.116, 20.57], [9.296, 1.136, 22.215], [2.291, 7.633, 23.798], [7.751, 5.728, 14.422], [7.745, 7.695, 20.051], [2.336, 7.81, 18.494], [7.444, -0.056, 20.54], [7.538, 3.53, 24.221], [7.518, 5.209, 20.535], [9.292, 9.107, 22.412], [9.424, 2.255, 15.178], [0.312, 2.282, 19.84], [5.789, 3.854, 22.406], [2.318, 6.617, 20.136], [7.68, -0.682, 16.461], [4.041, 6.335, 24.165], [2.289, 6.384, 22.212], [9.3, 6.386, 22.213], [7.62, 2.486, 20.308], [7.539, 4.969, 22.694], [0.572, 7.676, 20.372], [2.287, 3.856, 22.41], [7.54, -0.281, 22.699], [4.042, 8.777, 24.223], [7.538, 8.779, 24.224], [0.542, 8.782, 24.229], [4.067, 4.265, 18.666], [-0.077, 0.979, 12.835], [4.044, 9.142, 18.576], [10.164, -0.306, 14.188], [2.952, 2.745, 12.217], [1.431, 9.77, 15.193], [2.676, 2.827, 19.068], [3.029, -0.131, 14.312], [7.046, 3.508, 13.754], [1.668, 6.504, 16.271], [8.202, 1.206, 16.408], [0.8, 3.689, 16.638], [5.926, 5.465, 18.545], [0.985, 2.874, 13.874], [9.357, 7.498, 13.582], [4.13, 7.851, 20.239], [5.272, -0.225, 14.877], [4.86, 6.643, 14.802], [4.024, 5.264, 16.923], [5.548, 2.898, 18.893], [7.644, 4.393, 16.688], [5.891, 8.003, 18.412], [5.397, 1.851, 12.86]]}, "run_times": ["melt and quench of 2 cells with the learned potential PET-MAD, 64 runs (166 atoms): 2,729 to 7,114 s each on 4 vCPUs (AMD EPYC, Intel Xeon).", "r²SCAN relaxation, 127 runs (166 atoms): 375 to 3,554 s each on 16 vCPUs (AMD EPYC, Intel Xeon).", "HSE06 single point, 3 runs (166 atoms): 745 to 1,917 s each on 16 vCPUs (AMD EPYC, Intel Xeon)."]}